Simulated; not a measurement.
{"material": "amorphous Al₅₈Si₂₈Ca₁₄ oxide", "nominal_atomic_percent": {"Al": 22.57, "Ca": 5.45, "O": 61.09, "Si": 10.89}, "how_its_cells_were_made": "The learned potential PET-MAD-S 1.6 cooled 6 melts of about 101 atoms (starting temperature 3500 to 4300 K) at 77 to 94 K/ps, with its pressure corrected to DFT's, to 45% of their starting temperature, and then to 300 K in a few ps. VASP, in r²SCAN+rVV10 without spin, then relaxed each glass's atoms and volume at 0 K. Springs kept the hot anions from pairing. So fast a quench leaves more disorder than a real glass has, and the composition may really crystallise or unmix.", "cell": "Number 4 of 6. One cell's values scatter about the glass's.", "atoms_in_the_cell": {"Al": 22, "Ca": 6, "O": 61, "Si": 11}, "structure": {"method": "A learned potential's quench, last relaxed in r²SCAN+rVV10 by our DFT code.", "cubic_cell_side_angstrom": 10.746, "positions_angstrom": {"Al": [[3.33, 4.69, 3.31], [8.38, 0.99, 7.89], [5.02, 7.12, 9.81], [3.99, 9.59, 8.41], [0.46, 1.23, 9.54], [0.65, 9.93, 3.6], [1.73, 3.57, 8.57], [2.79, 1.39, 3.76], [1.77, 3.2, 1.26], [0.85, 6.74, 4.47], [1.24, 7.99, 10.28], [6.69, 9.97, 9.3], [5.76, 3.38, 4.14], [5.63, 2.9, 1.65], [6.7, 4.43, 9.98], [7.35, 8.39, 3.59], [1.16, 8.86, 6.87], [9.09, 9.77, 5.6], [9.92, 9.22, 8.77], [0.2, 4.21, 3.57], [1.13, 10.69, 1.0], [3.21, 9.88, 5.45]], "Ca": [[6.03, 0.15, 5.92], [10.16, 5.45, 0.11], [3.51, 6.52, 6.66], [0.2, 1.38, 5.98], [8.53, 1.6, 3.85], [6.5, 5.99, 2.05]], "O": [[2.14, 9.15, 0.61], [1.51, 9.78, 5.13], [10.0, 10.64, 4.35], [6.74, 4.0, 0.9], [10.53, 9.99, 1.89], [9.38, 7.97, 5.48], [1.77, 6.34, 10.3], [6.57, 6.12, 9.29], [6.29, 4.1, 7.13], [2.76, 9.77, 7.17], [6.56, 8.36, 10.04], [0.13, 10.34, 10.0], [4.41, 1.98, 0.82], [4.36, 7.66, 0.64], [2.71, 4.15, 7.2], [8.53, 8.43, 2.32], [4.24, 3.69, 5.03], [10.59, 7.68, 0.64], [1.13, 1.64, 0.43], [6.27, 2.05, 3.12], [4.05, 6.2, 4.17], [3.18, 8.37, 2.9], [0.26, 4.06, 1.79], [4.03, 0.42, 4.62], [10.31, 2.82, 4.33], [6.79, 1.61, 7.8], [4.29, 8.48, 5.31], [2.85, 5.01, 1.58], [7.58, 6.65, 4.04], [1.36, 1.91, 8.23], [8.41, 4.21, 9.51], [6.25, 0.37, 10.52], [8.9, 3.35, 7.02], [7.45, 9.63, 4.78], [2.65, 2.89, 2.83], [0.83, 8.32, 8.62], [5.72, 8.04, 3.05], [8.25, 5.72, 6.36], [10.34, 9.8, 7.06], [5.07, 4.27, 2.78], [9.59, 1.91, 8.91], [1.81, 0.29, 2.75], [4.02, 7.82, 8.56], [2.25, 2.1, 5.4], [3.74, 10.71, 9.75], [1.5, 7.31, 5.99], [2.27, 3.83, 10.26], [8.36, 10.24, 8.78], [7.34, 3.64, 4.86], [4.37, 10.24, 1.47], [1.67, 5.19, 4.0], [8.11, 6.41, 0.51], [0.11, 4.29, 8.72], [0.36, 8.05, 3.26], [5.53, 3.27, 9.39], [10.07, 5.73, 4.35], [8.55, 0.7, 6.2], [4.33, 5.5, 10.07], [4.43, 2.16, 7.1], [5.63, 9.92, 7.89], [8.98, 7.7, 9.07]], "Si": [[8.81, 6.54, 5.07], [7.72, 7.18, 9.9], [9.45, 3.53, 8.54], [4.36, 7.75, 3.86], [3.6, 8.84, 1.39], [7.69, 4.22, 6.32], [5.71, 2.77, 7.93], [10.07, 8.42, 1.96], [3.33, 2.99, 6.2], [4.7, 0.51, 0.21], [2.92, 5.31, 0.01]]}}, "density": {"method": "The volume that VASP's r²SCAN+rVV10 gave after the learned potential's quench.", "known_error": "It was 4% from the measured density (root mean square) in 45 oxide glasses and dense films.", "g_per_cm3": 2.84}, "thermal_conductivity": {"method": "Calculated by the harmonic theory of Allen and Feldman, in r²SCAN+rVV10 without spin, by our plane-wave PAW DFT code. That relaxed the cell's atoms again at its volume, to 0.003 eV/Å, and found its force constants by perturbation theory, at 500 eV and Γ. They were interpolated to 4×4×4 wavevectors, with the long-ranged forces of the Born charges. A mode's diffusivity sums its couplings to the others by the heat flux, and we gave that sum's delta function a Gaussian's standard deviation of 1.4 meV, which is four spacings of the lower half of the modes. The modes have Bose–Einstein statistics, and the structure is frozen at every temperature. Anharmonicity, the long free paths of sound waves, any electrons' heat and a film's interfaces are left out.", "known_error": "It usually reads low, and it failed its check on films. For about 55 bulk oxide glasses at room temperature, it gave a median 0.8 of the measured value, and 0.65 to 1.1 for eight in ten. About a quarter of those were measured as diffusivities, which we multiplied by our own heat capacities. For 19 oxide and nitride films the median was 0.8 too, but that range was 0.5 to 1.6, and it predicted the changes between one laboratory's films no better than assuming none. In–Zn and In–Ga–Zn oxides read 0.45 to 0.75, and no oxide of Hf or Zr could be checked. Other temperatures are nearly unchecked, and the cold values can be much lower still, as Si₃N₄'s was at 100 K.", "at_300_k_w_per_m_k": 1.06, "along_x_y_and_z_at_300_k_w_per_m_k": [1.07, 1.07, 1.06], "by_temperature_w_per_m_k": {"100 K": 0.479, "150 K": 0.704, "200 K": 0.866, "250 K": 0.981, "300 K": 1.06, "400 K": 1.17, "500 K": 1.24, "600 K": 1.27}}, "dielectric_response": {"method": "Perturbation theory in r²SCAN+rVV10 by our DFT code, on a shifted 2×2×2 mesh, with the ions' part from the harmonic modes at Γ. One soft mode can dominate that part in a cell.", "known_error": "These weren't themselves checked against measurements. In 356 oxide cells both constants were a median 2% above those of a method in VASP, whose static constant erred by about 25% against measured oxides. That one was 1.6 to 1.8 times too high for five of nine films with much La or Zr, and only 0.4 to 0.6 of the four highest measured constants, those of Nb₂O₅, SrTa₂O₆, LaLuO₃ and a bismuth borate.", "electronic_dielectric_constant": 2.63, "static_dielectric_constant": 7.37, "mean_born_charges_e": {"Al": 2.7, "Ca": 2.37, "O": -1.76, "Si": 3.07}}, "run_times": ["r²SCAN+rVV10 relaxation, perturbation theory with a field and Allen–Feldman sums in our DFT code (100 atoms): 321 s on 16 vCPUs (AMD EPYC)."]}